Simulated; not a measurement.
{"formula": "Ca2GeS4", "space_group": "Ama2", "property": "spin–orbit splittings at the band edges", "method": {"name": "r²SCAN with spin–orbit coupling", "program": "dft", "known_error": "In our tests on 11 semiconductors with no atom heavier than tellurium, r²SCAN's split-off energies were typically 5% under the measured ones (in Carrier and Wei, arXiv:cond-mat/0403409), while its gaps are usually too narrow, and its spin splittings have had only one test against measurement (Sakano et al., arXiv:1205.3005)."}, "notes": ["The bands, and so the gap, were made self-consistent with spin–orbit coupling, with no atom moved.", "Coordinates of k are in the reciprocal axes of the conventional cell.", "The remaining notes are on the crystal's structure and ground state.", "The gap in r²SCAN is typically 20 to 30% too narrow, by our tests."], "caution": "The crystal's structure or ground state is in some doubt; see the notes after the results.", "structure": {"cell": {"a": 9.551, "b": 9.92, "c": 6.875}, "sites": [["Ca", "4a", 0, 0, 0], ["Ca", "4b", 0.25, 0.1893, 0.4501], ["Ge", "4b", 0.25, 0.2717, 0.9642], ["S", "4b", 0.25, 0.0736, 0.809], ["S", "4b", 0.25, 0.4321, 0.7389], ["S", "8c", 0.0621, 0.2716, 0.152]], "relaxed_in": "r²SCAN", "starting_structure": "a calculated one from the Open Quantum Materials Database"}, "values": {"r²SCAN_gap_without_the_coupling_eV": 2.9, "r²SCAN_gap_with_the_coupling_eV": 2.9, "valence_top_at": "zone-boundary point k = (0, 1, 0)", "conduction_bottom_at": "zone-boundary point k = (0, 1, 0)", "valence_spin_splitting_meV": 0, "valence_spin_splitting_coefficient_α_eV_Å": "under 0.05", "conduction_spin_splitting_meV": 0, "conduction_spin_splitting_coefficient_α_eV_Å": "under 0.05"}, "ground_state": {"method": "r²SCAN", "program": "dft", "energy_above_hull_meV_per_atom": 40, "magnetic_order": "none"}, "notes_on_the_results": {"notes": ["Without the coupling, neither edge is a threefold level that lies clear of the other bands, so no split-off energy is given.", "Spins at the valence edge: the band's two branches lie within 1 meV of each other. Near the zone-boundary point k = (0, 1, 0) they have no splitting that is linear in k, or one with a coefficient under 0.05 eV Å. The fit gives about 0.026, which is too small to be resolved here.", "Spins at the conduction edge: the band's two branches lie within 1 meV of each other. Near the zone-boundary point k = (0, 1, 0) they have no splitting that is linear in k, or one with a coefficient under 0.05 eV Å.", "The remaining notes are on the crystal's structure and ground state.", "The crystal lies 40 meV per atom above another structure of this formula, one from the Materials Project in space group Pnma."]}, "run_times": {"this_property": ["r²SCAN+SOC single point with band energies (14 atoms, 32 k-points, with a search for the band edges over many further k-points): 53 s on 16 vCPUs (AMD EPYC)."]}}